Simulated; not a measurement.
{"formula": "YRh5Si2", "space_group": "Immm", "property": "Bader charges", "method": {"name": "r²SCAN, with Bader's analysis of the density", "program": "our DFT code", "known_error": "In our tests on over 100 crystals, our DFT code's and VASP's mean charges of an element differed by 0.01 e in the median, and by about 0.3 e at most, in perchlorates, where our DFT code's match a calculation with all the electrons."}, "notes": ["Sites are numbered by element in the order of the structure's list, and are given only where an element's atoms differ by 0.05 e or more.", "A Bader charge is not an oxidation state: in a salt it's usually smaller, and in an alloy it also counts how the atoms share the space.", "Our own script averages the atoms' charges, and gives any maximum of the density on a bond between two like atoms of a non-metal or metalloid to those atoms.", "Electrons between the atoms, as in an electride, count as an atom's unless the density has a maximum there."], "values": {"mean_charges_e": {"Y": 1.84, "Rh": -0.79, "Si": 1.06}, "charges_of_unlike_sites_e": {"Rh1": -0.72, "Rh2": -0.81}, "mean_basin_volumes_Å3": {"Y": 14.8, "Rh": 17.9, "Si": 10.0}}, "structure": {"cell": {"a": 3.824, "b": 6.658, "c": 9.75}, "sites": [["Y", "2a", 0, 0, 0], ["Rh", "2d", 0.5, 0, 0.5], ["Rh", "8l", 0, 0.2017, 0.3542], ["Si", "4j", 0.5, 0, 0.2634]], "relaxed_in": "r²SCAN", "starting_structure": "a calculated one from the Alexandria database"}, "ground_state": {"method": "r²SCAN", "program": "our DFT code", "energy_above_hull_meV_per_atom": 63, "magnetic_order": "none"}, "run_times": {"this_property": ["Our DFT code, r²SCAN single point with Bader charges (8 atoms, 675 k-points): 38 s on 4 vCPUs (AMD EPYC)."]}}